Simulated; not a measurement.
{"formula": "CaY5Zn4", "space_group": "P4/mmm", "property": "electric field gradients and quadrupole couplings", "method": {"name": "r²SCAN", "program": "dft", "known_error": "In our tests on 74 crystals, none a known magnet or with a U, 83 quadrupole couplings lay typically 10% from the measured ones, but small ones can be far off, and in four salts with nearly degenerate d orbitals Fe's Mössbauer splittings were mostly 1.6 to 3 times too large."}, "notes": ["The gradients are for atoms at rest. Vzz is the tensor's principal value of largest size. A coupling is the size of eQVzz/h, for the isotope's tabulated quadrupole moment Q (Stone, IAEA, INDC(NDS)-0833, 2021). A site's number counts its element's sites in the structure's order.", "The gradients are those of the magnetic state, whose order, uneven filling of the orbitals or slight distortion can give a site a gradient or an asymmetry that the structure's symmetry forbids. Where it makes a site's atoms differ, the largest is given. An NQR line leaves out the hyperfine field of that order, which would split it."], "caution": "Some of these results are doubtful; see the notes after them.", "values": {"sites": {"Ca": {"Vzz_1e21_V_per_m2": -0.97, "asymmetry": 0.0, "isotope": "43Ca", "quadrupole_coupling_size_MHz": 0.954, "highest_NQR_line_MHz": 0.204}, "Y1": {"Vzz_1e21_V_per_m2": 0.81, "asymmetry": 0.0}, "Y2": {"Vzz_1e21_V_per_m2": -0.11, "asymmetry": 0.0}, "Y3": {"Vzz_1e21_V_per_m2": 1.22, "asymmetry": 0.0}, "Zn1": {"Vzz_1e21_V_per_m2": 0.42, "asymmetry": 0.0, "Vzz_axis": "along c", "isotope": "67Zn", "quadrupole_coupling_size_MHz": 1.25, "highest_NQR_line_MHz": 0.374}, "Zn2": {"Vzz_1e21_V_per_m2": -0.06, "asymmetry": 0.0, "Vzz_axis": "along c", "isotope": "67Zn", "quadrupole_coupling_size_MHz": 0.185, "highest_NQR_line_MHz": 0.056}}}, "structure": {"cell": {"a": 3.588, "c": 19.867}, "sites": [["Ca", "1a", 0, 0, 0], ["Y", "1d", 0.5, 0.5, 0.5], ["Y", "2h", 0.5, 0.5, 0.1474], ["Y", "2h", 0.5, 0.5, 0.3222], ["Zn", "2g", 0, 0, 0.2326], ["Zn", "2g", 0, 0, 0.4106]], "relaxed_in": "r²SCAN", "starting_structure": "a calculated one from the Alexandria database"}, "ground_state": {"method": "r²SCAN", "program": "dft", "energy_above_hull_meV_per_atom": 31, "magnetic_order": "ferromagnetic", "kind_of_order_is_decided_in_this_method": false}, "notes_on_the_results": {"notes": ["At Zn2, a coarser mesh of k-points changes the gradient by 41%.", "At Ca, Y1, Y2 and Y3, a coarser mesh of k-points may change the gradient by up to a quarter, or by 0.04 × 10²¹ V/m² where it is small.", "The remaining notes are on the crystal's structure and ground state.", "The magnetic order is undecided, since a rougher run with opposed spins, which are slight within the atomic spheres, ended near or below parallel spins and wasn't followed up. DFT often gives a metal weak moments that the real one lacks, so this one's may not be real."]}, "run_times": {"this_property": ["r²SCAN single point with electric field gradients, 2 runs (10 atoms, spin-polarised): 61 s (784 k-points) and 66 s (1,536 k-points) on 16 vCPUs (AMD EPYC)."]}}